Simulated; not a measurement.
{"series": "Sc(CH3NC(CH3)NCH2)(Me-amd)2* (Me-amd is N,N'-dimethylacetamidinate, C4H9N2), on the clean faces of conductors", "what_changes": "the face", "about": "These values are gathered from the members' own records, and the series may have further members that aren't given here. A pair of members is compared in the methods that have both. The methods disagree on it if two put it in opposite orders, each by more than any stated margin, and it's otherwise too close to tell if one is within that margin. Signs are counted likewise. A percentage is null where the mean size is within the margin. Agreement between methods doesn't show that they're right.", "quantities": [{"quantity": "the energy of Sc(solid) + 12 CH4(g) + 6 NH3(g) → Sc(CH3NC(CH3)NCH2)(Me-amd)2* + 20 H2(g), in eV", "methods_and_checks": ["Plane-wave PAW DFT. rev-vdW-DF2 made the structures and vibrations, from starts that learned potentials proposed, and r²SCAN+rVV10, optB88-vdW and RPBE are single points on those structures. optB88-vdW is close kin to rev-vdW-DF2, so their agreement shows little, and RPBE has no dispersion, so it binds large fragments too weakly. A star marks what is adsorbed. Each fragment is alone in its cell on a clean face, where a film that grows is crowded and rough. Energies are electronic, with no zero-point energy unless they say so. Against 9 binding energies of H, O and small molecules on Ru, Rh and Ir, derived from measurements, the mean absolute error was 0.33 eV (29% of the mean size) in rev-vdW-DF2, 0.49 (43%) in r²SCAN+rVV10, 0.33 (29%) in optB88-vdW and 0.29 (25%) in RPBE. In rev-vdW-DF2, all of them were too strong. RPBE's error is mostly that of NH₃ and two alkanes, which it binds too weakly or not at all. In rev-vdW-DF2, 7 differences between them of over 0.2 eV (0.61 on average) were 25% off, and 100% had the right sign. So rev-vdW-DF2 missed our pass mark (0.2 eV and 25%, with differences under 50% off and 85% right in sign). Trends between faces are barely tested. No measured case had a halogen, a precursor or a large ligand, or was on Mo or a compound. In all 26 whole reactions that were checked against tabulated enthalpies (of metal halides, carbonyls and RuO₄), all four methods put the way from the gaseous precursor to the film too far uphill, by a mean 1.6 to 1.9 eV a molecule (47% to 57% of the mean size). Their spread doesn't show this error, and how it's shared among the steps is unknown."], "members": [{"member": "Al₃Sc(111)", "rev-vdW-DF2": 7.65, "r²SCAN+rVV10": 9.15, "optB88-vdW": 7.03, "RPBE": 13.56}, {"member": "ScSi(010)", "rev-vdW-DF2": 6.3, "r²SCAN+rVV10": 7.78, "optB88-vdW": 5.55, "RPBE": 12.39}], "agreement": {"margin": 0.05, "all methods but RPBE": {"on_each_member's_sign": {"agree": 2, "disagree": 0}, "on_each_pair's_order": {"agree": 1, "disagree": 0}}, "all methods": {"on_each_member's_sign": {"agree": 2, "disagree": 0}, "on_each_pair's_order": {"agree": 1, "disagree": 0}}, "r²SCAN+rVV10 against rev-vdW-DF2": {"on_each_member's_sign": {"agree": 2, "disagree": 0}, "on_each_pair's_order": {"agree": 1, "disagree": 0}, "mean_difference": 1.49, "mean_absolute_difference_as_percent_of_the_mean_size": 21.4, "mean_absolute_difference_in_changes_between_members_as_percent_of_their_mean_size": 1.5}, "optB88-vdW against rev-vdW-DF2": {"on_each_member's_sign": {"agree": 2, "disagree": 0}, "on_each_pair's_order": {"agree": 1, "disagree": 0}, "mean_difference": -0.685, "mean_absolute_difference_as_percent_of_the_mean_size": 9.8, "mean_absolute_difference_in_changes_between_members_as_percent_of_their_mean_size": 9.6}, "RPBE against rev-vdW-DF2": {"on_each_member's_sign": {"agree": 2, "disagree": 0}, "on_each_pair's_order": {"agree": 1, "disagree": 0}, "mean_difference": 6.0, "mean_absolute_difference_as_percent_of_the_mean_size": 86.0, "mean_absolute_difference_in_changes_between_members_as_percent_of_their_mean_size": 13.3}}}]}